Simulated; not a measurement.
{"formula": "Mn6ZnGe6", "space_group": "P6/mmm", "property": "relaxed structure and formation energy", "method": {"name": "r²SCAN", "program": "dft", "known_error": "On magnetic metals in our tests, it missed measured formation enthalpies by 0.08 eV per atom and volumes by 2% on average. Its competing phases and elements may have used any of our builds. Put on one zero, their energies agreed within 0.13 meV per atom in nine of ten, but about one magnetic run in fifty ended in another state."}, "notes": ["A learned potential took the relaxation's first steps, and DFT finished it. No distortion of lower symmetry was looked for, except any that an order of spins or orbitals brings, so the crystal may be unstable against one.", "The hull is built from a list of measured and predicted phases of these elements, in the same method. Most of those were relaxed by a learned potential and then loosely by DFT, which in a few left the potential's cell as it was.", "In our tests the cohesive energies of 22 transition metals missed by 0.4 eV per atom on average, and a compound carries its elements' errors in proportion.", "The states at the Fermi level are averaged over about 0.1 eV.", "A label such as Ge1 counts that element's sites, in the structure's order.", "The formation energy is relative to antiferromagnetic δ-Mn (lower in r²SCAN than its usual form), hcp Zn and diamond Ge.", "Our list of phases has no other structure of this formula, so none was compared.", "r²SCAN can give a metal moments that are too large, or that the real one lacks, and can choose the wrong order."], "caution": "Some of these results are doubtful; see the notes after them.", "values": {"formation_energy_eV_per_atom": -0.043, "energy_above_hull_meV_per_atom": 102, "cohesive_energy_eV_per_atom": 3.44, "band_gap_eV": 0.0, "states_at_fermi_level_per_eV_per_atom": 0.31, "unenhanced_sommerfeld_coefficient_mJ_per_K2_per_mol_of_atoms": 0.74, "density_g_per_cm3": 7.35, "volume_Å3_per_atom": 14.45, "magnetic_order": "ferromagnetic", "kind_of_order_is_decided_in_this_method": false, "net_moment_μB_per_formula_unit": 14.59, "dimensions_of_bonding": 3, "is_polar": false, "nearest_neighbours_Å": {"Mn–Ge": 2.52, "Zn–Ge": 2.54}, "neighbours": {"Mn": "6 Ge (2 at 2.52, 2 at 2.53 and 2 at 2.62 Å) and 4 Mn at 2.57 Å", "Zn": "8 Ge (2 at 2.54 and 6 at 2.97 Å, the nearest two 180° apart)", "Ge1": "6 Mn at 2.53 Å, 3 Zn at 2.97 Å and 3 Ge at 2.97 Å", "Ge2": "6 Mn at 2.52 Å and 3 Ge at 2.97 Å", "Ge3": "1 Zn at 2.54 Å and 6 Mn at 2.62 Å"}, "shortest_distances_of_other_pairs_Å": {"Mn–Zn": 3.29}, "lowest_mixture_of_other_formulas": [{"formula": "Mn5Ge3", "space_group": "P6_3/mcm", "share_of_atoms": 0.697, "formation_energy_eV_per_atom": -0.193, "structure_is_from": "the Materials Project"}, {"formula": "Ge", "share_of_atoms": 0.2}, {"formula": "MnZn3", "space_group": "Pm-3m", "share_of_atoms": 0.103, "formation_energy_eV_per_atom": -0.101, "structure_is_from": "the Materials Project"}], "energy_above_that_mixture_meV_per_atom": 102}, "structure": {"cell": {"a": 5.15, "c": 8.177}, "sites": [["Mn", "6i", 0.5, 0, 0.2509], ["Zn", "1a", 0, 0, 0], ["Ge", "2c", "1/3", "2/3", 0], ["Ge", "2d", "1/3", "2/3", 0.5], ["Ge", "2e", 0, 0, 0.3107]], "relaxed_in": "r²SCAN", "before_relaxation": {"source": "a guess, made by putting other elements into another crystal's structure, and relaxing or resizing it with learned potentials", "space_group": "P6/mmm", "cell": {"a": 5.159, "c": 8.081}, "sites": [["Mn", "6i", 0.5, 0, 0.2505], ["Zn", "1a", 0, 0, 0], ["Ge", "2c", "1/3", "2/3", 0], ["Ge", "2d", "1/3", "2/3", 0.5], ["Ge", "2e", 0, 0, 0.3139]]}}, "notes_on_the_results": {"notes": ["The relaxed crystal is itself among the listed phases, one built by analogy with a form of MgMn₆Ge₆.", "The magnetic order is undecided, since the lowest states are too close to rank with confidence."]}, "run_times": {"relaxation_and_ground_state": ["The learned potential PET-OMat, first guess at the structure, which DFT may not use (13 atoms): 9 s on 4 vCPUs (AMD EPYC).", "r²SCAN single point, 8 runs: from 14 s (13 atoms, 75 k-points, spin-polarised) to 58 s (26 atoms, 24 k-points, spin-polarised) on 4 vCPUs (Intel Xeon), summing to 4.3 min.", "r²SCAN single point, 16 runs (spin-polarised): from 6 s (13 atoms, 384 k-points, light settings) to 1.9 min (26 atoms, 224 k-points) on 16 vCPUs, summing to 8.8 min.", "r²SCAN relaxation, 5 runs (spin-polarised): from 22 s (13 atoms, 320 k-points, 6 steps) to 3.7 min (26 atoms, 108 k-points, 11 steps) on 16 vCPUs (Intel Xeon), summing to 8.4 min.", "r²SCAN single point with band energies (13 atoms, 600 k-points, bands at 125 k-points, spin-polarised): 31 s on 16 vCPUs (Intel Xeon).", "Together these used 5.0 vCPU-hours."]}}